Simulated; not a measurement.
{"series": "Guests as interstitials at the Σ3 (112)[1-10] symmetric tilt boundary of CoSi2 (fluorite)", "what_changes": "the guest", "about": "These values are gathered from the members' own records, and the series may have further members that aren't given here. A pair of members is compared in the methods that have both. The methods disagree on it if two put it in opposite orders, each by more than any stated margin, and it's otherwise too close to tell if one is within that margin. Signs are counted likewise. A percentage is null where the mean size is within the margin. Agreement between methods doesn't show that they're right.", "quantities": [{"quantity": "segregation energy, in eV: the guest's lowest form at the boundary less its lowest in the bulk, so negative where it's bound", "methods_and_checks": [{"for": ["H as an interstitial", "B as an interstitial", "C as an interstitial", "O as an interstitial"], "about": "r²SCAN relaxations, from a learned potential's search, with the other methods as single points on those structures, scaled to their own lattices. They're at 0 K, with one guest in a small periodic cell. A guest is kept to its named sort of site, in the bulk too, though it may prefer another. In our tests on 6 cases in conducting compounds, twice the area moved the lowest segregation energy by 0.03 eV on average (3% of the mean size, and at most 0.05 eV), and the change in the work of separation by 0.02 eV on average (2% of the mean size, and at most 0.03 eV). Harder searches on other potentials found a form over 0.05 eV lower, in the bulk or at the boundary, in 1 of 20 random cases, and on the faces in 1 of 20. The wider cells were of NiAl, RuAl and TiN, the searches were in those, ZrN and TaN, and neither had a silicide or an antisite. An added guest in a conducting compound has many forms. Too few measurements could be compared to pass or fail our segregation energies in conducting compounds. Against the only one, a loosely measured free energy in NiAl, r²SCAN bound the guest too strongly, by 438% of the measured size."}, {"for": ["F as an interstitial"], "about": "r²SCAN relaxations, from a learned potential's search, with the other methods as single points on those structures, scaled to their own lattices. They're at 0 K, with one guest in a small periodic cell. A guest is kept to its named sort of site, in the bulk too, though it may prefer another. In our tests on 6 cases in conducting compounds, twice the area moved the lowest segregation energy by 0.03 eV on average (3% of the mean size, and at most 0.05 eV), and the change in the work of separation by 0.02 eV on average (2% of the mean size, and at most 0.03 eV). Harder searches on other potentials found a form over 0.05 eV lower, in the bulk or at the boundary, in 1 of 20 random cases, and on the faces in 1 of 20. The wider cells were of NiAl, RuAl and TiN, the searches were in those, ZrN and TaN, and neither had a silicide or an antisite. An added guest in a conducting compound has many forms. The perfect crystal's energy, from which a segregation energy counts, is corrected to a cell of 324 sites, by r²SCAN's change there, in every method. Too few measurements could be compared to pass or fail our segregation energies in conducting compounds. Against the only one, a loosely measured free energy in NiAl, r²SCAN bound the guest too strongly, by 438% of the measured size."}], "members": [{"member": "H as an interstitial", "r²SCAN": -0.46, "PBEsol": -0.44, "RPBE": -0.43}, {"member": "B as an interstitial", "note": "In a form that counts in the perfect crystal, the pushed Co atom lies 4.7 Å from the guest. So they're nearly two separate defects, which in our tests of CoSi2 gained nothing by parting further. In a form that counts at the boundary, the pushed Co atom lies 4.7 Å from the guest. So they're nearly two separate defects, which may gain more by parting further than was allowed.", "r²SCAN": -0.21, "PBEsol": -0.29, "RPBE": -0.21}, {"member": "C as an interstitial", "note": "In a form that counts in the perfect crystal, the pushed Co atom lies 4.7 Å from the guest. So they're nearly two separate defects, which in our tests of CoSi2 gained nothing by parting further. ", "r²SCAN": -0.71, "PBEsol": -0.59, "RPBE": -0.75}, {"member": "O as an interstitial", "r²SCAN": -1.28, "PBEsol": -1.46, "RPBE": -1.29}, {"member": "F as an interstitial", "r²SCAN": -1.34, "PBEsol": -1.44, "RPBE": -1.31}], "agreement": {"margin": 0.05, "all methods": {"on_each_member's_sign": {"agree": 5, "disagree": 0}, "on_each_pair's_order": {"agree": 9, "disagree": 0, "too_close_to_tell": 1}}, "PBEsol against r²SCAN": {"on_each_member's_sign": {"agree": 5, "disagree": 0}, "on_each_pair's_order": {"agree": 9, "disagree": 0, "too_close_to_tell": 1}, "mean_difference": -0.044, "mean_absolute_difference_as_percent_of_the_mean_size": 12.5, "mean_absolute_difference_in_changes_between_members_as_percent_of_their_mean_size": 23.4}, "RPBE against r²SCAN": {"on_each_member's_sign": {"agree": 5, "disagree": 0}, "on_each_pair's_order": {"agree": 9, "disagree": 0, "too_close_to_tell": 1}, "mean_difference": 0.002, "mean_absolute_difference_as_percent_of_the_mean_size": 2.8, "mean_absolute_difference_in_changes_between_members_as_percent_of_their_mean_size": 5.8}}}, {"quantity": "change in the ideal work of separation, in eV for each guest, when the boundary is parted into two free faces, with the guest in its lowest form on or just under either face", "methods_and_checks": ["r²SCAN relaxations, from a learned potential's search, with the other methods as single points on those structures, scaled to their own lattices. They're at 0 K, with one guest in a small periodic cell. A guest is kept to its named sort of site, in the bulk too, though it may prefer another. In our tests on 6 cases in conducting compounds, twice the area moved the lowest segregation energy by 0.03 eV on average (3% of the mean size, and at most 0.05 eV), and the change in the work of separation by 0.02 eV on average (2% of the mean size, and at most 0.03 eV). Harder searches on other potentials found a form over 0.05 eV lower, in the bulk or at the boundary, in 1 of 20 random cases, and on the faces in 1 of 20. The wider cells were of NiAl, RuAl and TiN, the searches were in those, ZrN and TaN, and neither had a silicide or an antisite. An added guest in a conducting compound has many forms. Too few measurements could be compared to pass or fail our changes to cohesion in conducting compounds. r²SCAN had the right sign for 0 of 2 guests that mechanical tests find to strengthen NiAl's boundaries, or for 2 of 2 with the guest left where the cut finds it. No other compound was checked."], "members": [{"member": "H as an interstitial", "note": "So its faces are metastable, and the value of a guest that disturbs them is unsure by up to about 0.9 eV.", "r²SCAN": -1.07, "PBEsol": -0.83, "RPBE": -1.01}, {"member": "B as an interstitial", "note": "In a form that counts in the perfect crystal, the pushed Co atom lies 4.7 Å from the guest. So they're nearly two separate defects, which in our tests of CoSi2 gained nothing by parting further. In a form that counts at the boundary, the pushed Co atom lies 4.7 Å from the guest. So they're nearly two separate defects, which may gain more by parting further than was allowed. Relaxed again without the guest, the host of the form that the cut leaves ends in another form, 0.89 eV below the clean parted cell in r²SCAN. The guest's energies there count from that host. If it takes that form only once the guest has gone, they're too high by as much. In r²SCAN, on the faces, the cell without the guest is magnetic, which may be an artefact. So its faces are metastable, and the value of a guest that disturbs them is unsure by up to about 0.9 eV.", "r²SCAN": -1.1, "PBEsol": -1.06, "RPBE": -1.02}, {"member": "C as an interstitial", "note": "In a form that counts in the perfect crystal, the pushed Co atom lies 4.7 Å from the guest. So they're nearly two separate defects, which in our tests of CoSi2 gained nothing by parting further. So its faces are metastable, and the value of a guest that disturbs them is unsure by up to about 0.9 eV.", "r²SCAN": -1.14, "PBEsol": -0.98, "RPBE": -1.04}, {"member": "O as an interstitial", "note": "So its faces are metastable, and the value of a guest that disturbs them is unsure by up to about 0.9 eV.", "r²SCAN": -1.42, "PBEsol": -1.19, "RPBE": -1.4}, {"member": "F as an interstitial", "note": "So its faces are metastable, and the value of a guest that disturbs them is unsure by up to about 0.9 eV.", "r²SCAN": -2.41, "PBEsol": -2.16, "RPBE": -2.38}], "agreement": {"margin": 0.05, "all methods": {"on_each_member's_sign": {"agree": 5, "disagree": 0}, "on_each_pair's_order": {"agree": 7, "disagree": 0, "too_close_to_tell": 3}}, "PBEsol against r²SCAN": {"on_each_member's_sign": {"agree": 5, "disagree": 0}, "on_each_pair's_order": {"agree": 8, "disagree": 0, "too_close_to_tell": 2}, "mean_difference": 0.184, "mean_absolute_difference_as_percent_of_the_mean_size": 12.9, "mean_absolute_difference_in_changes_between_members_as_percent_of_their_mean_size": 16.7}, "RPBE against r²SCAN": {"on_each_member's_sign": {"agree": 5, "disagree": 0}, "on_each_pair's_order": {"agree": 7, "disagree": 0, "too_close_to_tell": 3}, "mean_difference": 0.058, "mean_absolute_difference_as_percent_of_the_mean_size": 4.1, "mean_absolute_difference_in_changes_between_members_as_percent_of_their_mean_size": 7.0}}}]}